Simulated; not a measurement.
{"film": "Mo", "face": "Mo(110)", "precursor": "Mo(PhEt)2", "co_reactants": ["(CH3)3CNH2"], "abbreviations": {"PhEt": "ethylbenzene, C8H10"}, "about": "A calculated cycle of thermal atomic layer deposition (ALD), in growth on one face of the film itself, so it says nothing of nucleation on another material. Its values are calculated, and use a measurement only where they say so. The precursor and the process may never have been tried, and volatility wasn't calculated. * marks an adsorbed species, (g) a gas and (s) a solid. Formulas show which atoms are joined, and no multiple bonds.", "caveat": "In rev-vdW-DF2's tests of this slab with Cl, CO and an adatom, a finer k-mesh than the energies' moved an energy of adsorption by up to 0.03 eV (1.5%), a wider cell (where the site was the same) by 0.02 eV (0.8%), and more held layers by 0.02 eV (0.9%), where the percentages are of those energies' mean size. ", "series": ["Thermal ALD on Mo(110) with (CH3)3CNH2, in which the metal's precursor changes", "Thermal ALD on Mo(110) from Mo(PhEt)2, in which the co-reactant changes", "Thermal ALD from Mo(PhEt)2 and (CH3)3CNH2, in which the film or its face changes"], "conditions": "Mo(PhEt)2 at 10 Pa for 2 s, then (CH3)3CNH2 at 100 Pa for 10 s, each followed by 5 s in vacuum.", "method": {"slab": "The slab was cut from the crystal at rev-vdW-DF2's lattice (a = 3.149 Å), and is 6.7 Å thick, with its lowest 50% of atoms held.", "dft": "Plane-wave PAW DFT in our DFT code. Each adsorbed fragment and each step was calculated alone on a slab about 11 to 14 Å wide. Learned potentials proposed poses and paths, and rev-vdW-DF2 gave the structures and the adsorbates' harmonic vibrations. r²SCAN+rVV10, optB88-vdW and RPBE are single points on those. optB88-vdW is close kin to rev-vdW-DF2, so their agreement shows little. RPBE has no dispersion, and can leave a molecule unbound on those structures, which acts as a false barrier to its landing, so its kinetics means little for bulky precursors.", "network": "The steps were listed by rule: the loss of each ligand, the scissions of small fragments, chosen transfers of H and of ligands, and the ways to volatile products. A step outside that list may be faster. A metal complex or silane that any of our cycles doses is taken only in the pose in which it lands, even where a step makes it on the face. Some have a form that is lower by 0.2 to about 2 eV, so such a step can be far too slow. A larger ligand breaks down only by the one or two routes that a rough search with the learned potential PET-MAD found easiest, and takes H in one order. That choice matters: for one Ru precursor, adding other cycles' carbon fragments cut the growth 7 to 600 times, and the precursor's own deposition thousands of times.", "rates": "Harmonic transition-state theory, on the adsorbates' own modes less a saddle's lowest, with those under 50 cm⁻¹ raised to that, and ideal gases with their full entropy. There's no tunnelling, and equivalent paths count once. Diffusion and a molecule's landing in its adsorbed state are assumed to have no barrier. An atom joins or leaves a solid, with no barrier, as a bare adatom. On a flat face a lone one usually lies well above the solid, so the last ligand may leave more easily at a real step or island. A metal atom can also do so with one of the face's O, as at a kink, and in a further run with one halogen. Either can give etching, which may or may not be real. Where DFT's layers of a compound film's own elements, or of Al or Zn, gather into islands, atoms also pass straight between those and the solids, which can speed etching as well as growth, though a step's values are a lone adatom's. Other atoms first have to leave theirs.", "simulation": "Our own mean-field rate equations, with 15 sites a nm² and nothing fitted to measurements, ran from the clean face for up to 100 cycles. Residues can go on building up for thousands, so even a growth that isn't marked as still changing may later fall, or stop. By-products never return, one with a metal, Si or B but no C or H leaves no faster than its vapour pressure in that functional allows (where it isn't also a reactant, and the calculated solids and 100 Pa of O2 can make it up; RPBE's is often many powers of ten above the others', and can give false etching), and the face keeps its structure. In a cycle, residues stay on top and block the face, and a solid that their chemical potentials favour is only noted. The precursor was also run by itself, on the steps that all its cycles on this face share, and once more with its metal's carbides, nitrides, oxides and phosphides free to grow and one atomic layer of the film within reach. Any carbon of its own can also become graphite, with no barrier, in a third such run, and in no other. In those three its own O, and its N except on a nitride, are crowded as its other fragments are. No other solid has a surface of its own, so the model can miss the growth of an oxide that ends a real window. The cycles ended sooner only where they repeated exactly, or were very slow to integrate. Any others are marked as still changing if their deposit varied by over 5% plus 0.005 atoms a nm² in the last 30, unless they swing. A swing's mean can depend on the time steps. Bare foreign adatoms that are under 1e-20 a site name no solid, unless the face also holds islands of them, or bare carbon chains.", "crowding": "A fragment's binding weakens as in DFT's layers of it, or of one with the same two or more atoms other than H, and steeply beyond the densest, which a small cell can make too sharp for a large ligand. Any other, and NH3, is raised by the layer's spreading pressure times its van der Waals footprint, and if it's volatile by at most its binding. Any attraction in DFT's layers is left out, unless single atoms gather into islands. A gas with a calculated vapour pressure counts as volatile above 1e-4 Pa, a sharp switch that can itself start or stop the growth. Only this cycle's own layers lend their curves, so another cycle on this face may crowd the same fragment differently. A molecule that may lie on top of the layer takes almost no room, so one that evaporates slowly can pile up past a layer. A metal complex's saddle is raised as its reactants are, and any other by the mean of its two sides. There are no hydrogen bonds between unlike species, so NH3 and H2O are hindered too much. In 5678 of our rev-vdW-DF2 calculations of a fragment or a saddle in a layer of another, made after this rule was chosen, the mean rise was 0.52 eV, and 0.80 eV by this rule, whose mean error was 0.50 eV (77% of the rises' mean size). 40% of those layers were of O, CO, Cl or F, and 75% on pure metals. A full layer can jam, since a step's products need their whole size in it, which can give a false lack of growth. Growth can be very sensitive to those sizes: making one residue 7% smaller cut one cycle's a hundredfold, and giving fragments that differ only in H their own sizes, in place of one, moved some onsets by over 200 K, in several functionals alike. The model also assumes that H crowds only H, that bare metal atoms crowd only each other, that a co-reactant's own O, N, halogen, Si, B, Al or Zn species crowd only each other (but for O beside a halide or oxide precursor), and that all the rest crowd each other. In DFT's layers those groups do crowd each other. The assumption stands in for a real layer's defects and for reactions on top of it, so the groups' amounts can add up to more than a real face holds. One further run has a single group. Where a layer was calculated in two cells, and its lone fragment binds more strongly in the wider one than in the narrower, that gain is left out, as is any smaller repulsion."}, "checks_against_measurements": ["This model missed our pass mark against published processes (70% of each outcome right, and temperatures within 50 K, better than guessing their median and 75% in order). So did an earlier version, whose cases guided its changes. It ran at its own doses, on flat faces, and is fitted to no case, but wasn't built blind to any. Growth counted, self-limited or not, at any temperature that the paper tried, unless one foreign solid stayed favoured. The figures are rev-vdW-DF2's. Its new cases are too few for a pass. Of 6 processes that grew the metal, it grew it in 3, but all of those are just old cases with one more dose. In 6 that grew an oxide or a nitride, it grew no metal, but nothing else either. For 7 precursors, its temperatures of decomposition were a mean 219 K from the published ones (42% of the absolute temperature; +162 K with its sign), or 120 K (23%; +40 K) if their carbon can become graphite, against 85 K for guessing their median. Many of the published ones are only upper bounds, and one is disputed. On the old cases, which are no test of the changes, it grew the metal in 19 of the 24 that did (RPBE in 4, and rev-vdW-DF2 in 2 if every adsorbate crowds every other), and wrongly in 3 of the 11 that didn't. It was off by 78 K (16%; +58 K) in 18 lowest reported temperatures of growth, against 47 K for guessing, and by 267 K (50%; +255 K) in 8 of decomposition, or 126 K (24%; +37 K) with graphite, against 86 K. Temperatures outside 50 to 650 °C count as those ends, and without graphite 9 of the 15 precursors didn't decompose below 650 °C. Most of the processes that grew the metal burn the ligands of Ru, Rh or Ir, and none confirms the model's growth from a chloride, or of a silicide or an aluminide.", "Against the tabulated enthalpies of 26 whole reactions of 12 precursors (halides, carbonyls and RuO₄), for each molecule of precursor, the mean absolute error was 1.57 eV (47% of the mean size) in rev-vdW-DF2, 1.59 (47%) in r²SCAN+rVV10, 1.94 (57%) in optB88-vdW and 1.76 (52%) in RPBE. Every one was too far uphill in every method, so the methods' spread doesn't show this error. VASP repeated three of them in all but RPBE, and was a further 0.05 to 0.36 eV uphill (2% to 13% of the error). In rev-vdW-DF2, 93 differences between them of over 0.3 eV (5.1 on average) were 15% off, and 95% had the right sign. So rev-vdW-DF2 missed our pass mark (0.5 eV and 15%). For 3 that burn two precursors' ligands, the mean absolute error was 5.53 eV (8.9% of the mean size) in rev-vdW-DF2, 4.46 (7.1%) in r²SCAN+rVV10, 5.67 (9.1%) in optB88-vdW and 4.88 (7.8%) in RPBE. So rev-vdW-DF2 missed our pass mark (the same).", "Against 15 barriers of small molecules on Ru, Rh, Ir and NiAl, derived from measurements (three are those of functionals that match molecular beams, one of them RPBE), the mean absolute error was 0.41 eV (46% of the mean size) in rev-vdW-DF2, 0.50 (55%) in r²SCAN+rVV10, 0.35 (39%) in optB88-vdW and 0.16 (18%) in RPBE. On average rev-vdW-DF2 put the 7 from the gas 0.56 eV (77%) too low, the 5 splittings on the surface 0.29 eV (31%) too low and the 3 recombinations 0.28 eV (22%) too high. In rev-vdW-DF2, 29 differences between them of over 0.2 eV (0.87 on average) were 58% off, and 86% had the right sign. So rev-vdW-DF2 missed our pass mark (0.2 eV and 25%, with differences under 50% off and 85% right in sign). RPBE met it. Trends between faces are barely tested. No measured case had a halogen, a precursor or a large ligand, or was on Mo or a silicide.", "Against 9 binding energies of H, O and small molecules on Ru, Rh and Ir, derived from measurements, the mean absolute error was 0.33 eV (29% of the mean size) in rev-vdW-DF2, 0.49 (43%) in r²SCAN+rVV10, 0.33 (29%) in optB88-vdW and 0.29 (25%) in RPBE. In rev-vdW-DF2, all of them were too strong. RPBE's error is mostly that of NH₃ and two alkanes, which it binds too weakly or not at all. In rev-vdW-DF2, 7 differences between them of over 0.2 eV (0.61 on average) were 25% off, and 100% had the right sign. So rev-vdW-DF2 missed our pass mark (0.2 eV and 25%, with differences under 50% off and 85% right in sign). Trends between faces are barely tested. No measured case had a halogen, a precursor or a large ligand, or was on Mo or a compound."], "this_network": {"fragments": 96, "steps": {"with a saddle": 132, "with no saddle on their lowest proposed path": 1, "with an estimated top": 4}, "layers": 12}, "how_steps_are_given": "Each functional's list is the reaction energy and the barrier (electronic, in eV), and log10 of the rate constant per second at 200, 300 and 400 °C. All are for the bare face, and count from reactants that lie apart, so crowding changes them. A rate is the constant times each reactant's coverage, and a landing's is for one site at its dose's pressure. The bonds and the prefactor are rev-vdW-DF2's, and the prefactor goes with the electronic barrier at 300 °C. The lists of fastest steps rank only scissions, chosen transfers and desorption, and not additions or most other reverse steps, which may be faster.", "cycle": {"simulation": "rev-vdW-DF2's at 400 °C", "outcome": "no growth of Mo, with solid C favoured", "route": "A closed route for one unit of film, which doesn't run at any useful rate. It's pieced together from the commonest steps in any of that simulation's cycles, with a preference for taking up a co-reactant and for ordinary by-products.", "net": {"reaction": "Mo(PhEt)2(g) + 1/4 (CH3)3CNH2(g) → Mo(s) + 11/2 CH3CCH(g) + 1/4 CH3CN(g)", "electronic energy, and free energy at 200, 300 and 400 °C with each gas at 1 bar, in eV": {"rev-vdW-DF2": [10.44, 5.72, 4.84, 3.97], "r²SCAN+rVV10": [10.94, 6.21, 5.33, 4.46], "optB88-vdW": [10.14, 5.41, 4.53, 3.66], "RPBE": [8.56, 3.83, 2.95, 2.08]}, "agreement": "The functionals agree on the sign at 300 °C, where they differ by up to 2.38 eV, or 54% of its mean size.", "by_other_methods": {"about": "Enthalpy at 298 K, partly from measurement. The gases and the solid's free atoms are in each method, in Gaussians, with rev-vdW-DF2's vibrations. The atoms condense by their elements' measured enthalpies of sublimation (CRC Handbook, 2000), and a compound forms from its elements in rev-vdW-DF2. It has no spin–orbit coupling, whose lowering of a heavy atom would put deposition further downhill. No rate or simulation uses it. Against the tabulated enthalpies of 12 reductions of gaseous halides and oxides by H₂, the mean absolute error was 0.46 eV (20% of the mean size) in ωB97M-V, 0.55 (23%) in ωB97M(2) and 0.35 (15%) in CCSD(T). So ωB97M-V missed our pass mark (0.5 eV and 15%). On the 26 reactions by which the slabs' methods were checked, the mean absolute error was 0.72 eV (21% of the mean size) in ωB97M-V, 0.85 (25%) in ωB97M(2) and 0.32 (9.4%) in CCSD(T). On the 3 that burn ligands, the mean absolute error was 1.68 eV (2.7% of the mean size) in ωB97M-V, 1.68 (2.7%) in ωB97M(2) and 0.32 (2.1%) in CCSD(T) (on the 1 that gave a value). No scored case had Rh or Ir.", "enthalpy_at_25_°C_eV": {"CCSD(T)": 9.05, "ωB97M-V": 8.78, "ωB97M(2)": 9.6}}}, "doses": [{"dose": "Mo(PhEt)2", "sum": "Mo(PhEt)2(g) + 1/4 C2* + 2 H* → Mo(s) + 11/2 CH3CCH(g)", "steps": [{"step": "Mo(PhEt)2(g) → Mo(PhEt)2*", "rev-vdW-DF2": [-2.2, 0.0, 3.7, 3.6, 3.6], "r²SCAN+rVV10": [-2.51, 0.0, 3.7, 3.6, 3.6], "optB88-vdW": [-2.11, 0.0, 3.7, 3.6, 3.6], "RPBE": [0.21, 0.21, -3.6, -3.2, -2.9]}, {"step": "Mo(PhEt)2* → Mo(cyclo[C(CHCH3)CHCHCHCHCH])(PhEt)* + H*", "rev-vdW-DF2": [-3.53, 0.38, 10.5, 11.1, 11.5], "r²SCAN+rVV10": [-3.86, 0.4, 10.4, 10.9, 11.4], "optB88-vdW": [-3.21, 0.44, 9.9, 10.5, 11.0], "RPBE": [-2.18, 0.46, 9.7, 10.4, 10.9], "bonds_at_the_saddle": "C–H 1.47 Å", "log10_prefactor": 14.4}, {"step": "Mo(cyclo[C(CHCH3)CHCHCHCHCH])(PhEt)* → Mo(PhEt)* + cyclo[C(CHCH3)CHCHCHCHCH]*", "rev-vdW-DF2": [-0.51, 0.75, 4.5, 6.1, 7.2], "r²SCAN+rVV10": [-0.55, 0.85, 3.5, 5.2, 6.5], "optB88-vdW": [-0.59, 0.53, 6.9, 8.1, 8.9], "RPBE": [-0.69, 0.08, 11.6, 12.0, 12.2], "bonds_at_the_saddle": "Mo–C 2.95 Å", "log10_prefactor": 12.7}, {"step": "Mo(PhEt)* → Mo(cyclo[C(CHCH3)CHCHCHCHCH])* + H*", "rev-vdW-DF2": [-0.53, 0.46, 9.0, 9.6, 10.1], "r²SCAN+rVV10": [-0.67, 0.41, 9.6, 10.1, 10.5], "optB88-vdW": [-0.4, 0.55, 8.1, 8.9, 9.4], "RPBE": [-0.12, 0.72, 6.2, 7.3, 8.1], "bonds_at_the_saddle": "C–H 1.44 Å", "log10_prefactor": 13.7}, {"step": "Mo(cyclo[C(CHCH3)CHCHCHCHCH])* → Mo* + cyclo[C(CHCH3)CHCHCHCHCH]*", "rev-vdW-DF2": [-0.16, 0.58, 7.0, 8.1, 8.9], "r²SCAN+rVV10": [-0.16, 0.63, 6.5, 7.7, 8.5], "optB88-vdW": [-0.22, 0.49, 8.0, 8.9, 9.6], "RPBE": [-0.3, 0.49, 8.0, 8.9, 9.6], "bonds_at_the_saddle": "Mo–C 2.98 Å", "log10_prefactor": 13.2}, {"step": "cyclo[C(CHCH3)CHCHCHCHCH]* → cyclo[C(CHCH2)CHCHCHCHCH]* + H*", "times": "2", "rev-vdW-DF2": [-0.69, 0.33, 10.6, 11.0, 11.3], "r²SCAN+rVV10": [-0.75, 0.36, 10.3, 10.8, 11.1], "optB88-vdW": [-0.66, 0.39, 9.9, 10.5, 10.8], "RPBE": [-0.6, 0.41, 9.8, 10.3, 10.7], "bonds_at_the_saddle": "C–H 1.52 Å", "log10_prefactor": 13.9}, {"step": "cyclo[C(CHCH2)CHCHCHCHCH]* → cyclo[C(CHCH)CHCHCHCHCH]* + H*", "times": "2", "rev-vdW-DF2": [-0.29, 0.62, 7.9, 8.8, 9.5], "r²SCAN+rVV10": [-0.33, 0.67, 7.3, 8.4, 9.1], "optB88-vdW": [-0.23, 0.65, 7.5, 8.5, 9.3], "RPBE": [-0.22, 0.66, 7.4, 8.5, 9.2], "bonds_at_the_saddle": "C–H 1.67 Å", "log10_prefactor": 14.3}, {"step": "cyclo[C(CHCH)CHCHCHCHCH]* → cyclo[C(CCH)CHCHCHCHCH]* + H*", "times": "2", "rev-vdW-DF2": [-0.64, 0.48, 9.3, 10.0, 10.5], "r²SCAN+rVV10": [-0.74, 0.46, 9.4, 10.1, 10.6], "optB88-vdW": [-0.57, 0.56, 8.5, 9.3, 9.9], "RPBE": [-0.62, 0.51, 8.9, 9.7, 10.2], "bonds_at_the_saddle": "C–H 1.48 Å", "log10_prefactor": 14.2}, {"step": "cyclo[C(CCH)CHCHCHCHCH]* → cyclo[C(CCH)CCHCHCHCH]* + H*", "times": "2", "rev-vdW-DF2": [0.17, 1.01, 3.8, 5.4, 6.6], "r²SCAN+rVV10": [0.15, 1.07, 3.1, 4.9, 6.1], "optB88-vdW": [0.18, 1.07, 3.1, 4.9, 6.1], "RPBE": [0.2, 1.06, 3.2, 4.9, 6.2], "bonds_at_the_saddle": "C–H 1.57 Å", "log10_prefactor": 14.3}, {"step": "cyclo[C(CCH)CCHCHCHCH]* → cyclo[C(C)CCHCHCHCH]* + CH*", "times": "2", "rev-vdW-DF2": [-0.04, 1.12, 1.8, 3.8, 5.2], "r²SCAN+rVV10": [-0.11, 1.16, 1.3, 3.4, 4.8], "optB88-vdW": [-0.08, 1.12, 1.8, 3.8, 5.2], "RPBE": [-0.06, 1.15, 1.5, 3.5, 5.0], "bonds_at_the_saddle": "C–C 2.04 Å", "log10_prefactor": 13.6}, {"step": "cyclo[C(C)CCHCHCHCH]* → CCHCHCHCHCC*", "times": "2", "rev-vdW-DF2": [-0.69, 0.92, 3.9, 5.6, 6.7], "r²SCAN+rVV10": [-0.86, 0.89, 4.2, 5.8, 6.9], "optB88-vdW": [-0.68, 0.97, 3.3, 5.1, 6.3], "RPBE": [-0.73, 0.92, 3.9, 5.5, 6.7], "bonds_at_the_saddle": "C–C 1.89 Å", "log10_prefactor": 13.6}, {"step": "CCHCHCHCHCC* → CCHCHCCHCC* + H*", "times": "2", "rev-vdW-DF2": [-0.28, 0.6, 8.3, 9.2, 9.9], "r²SCAN+rVV10": [-0.36, 0.61, 8.2, 9.1, 9.8], "optB88-vdW": [-0.27, 0.66, 7.6, 8.6, 9.4], "RPBE": [-0.26, 0.65, 7.7, 8.8, 9.5], "bonds_at_the_saddle": "C–H 1.61 Å", "log10_prefactor": 14.4}, {"step": "CCHCHCCHCC* → CHCCHCC* + CHC*", "times": "2", "rev-vdW-DF2": [-0.62, 0.95, 4.0, 5.6, 6.7], "r²SCAN+rVV10": [-0.67, 0.96, 3.9, 5.5, 6.6], "optB88-vdW": [-0.53, 1.09, 2.5, 4.4, 5.7], "RPBE": [-0.6, 1.09, 2.5, 4.3, 5.6], "bonds_at_the_saddle": "C–C 1.80 Å", "log10_prefactor": 13.9}, {"step": "CHCCHCC* → CHCCH* + C2*", "times": "2", "rev-vdW-DF2": [-0.47, 0.92, 3.7, 5.3, 6.5], "r²SCAN+rVV10": [-0.61, 0.87, 4.2, 5.7, 6.8], "optB88-vdW": [-0.46, 0.97, 3.2, 4.9, 6.1], "RPBE": [-0.43, 1.02, 2.7, 4.5, 5.7], "bonds_at_the_saddle": "C–C 2.06 Å", "log10_prefactor": 13.4}, {"step": "C2* + H* → CHC*", "times": "3/2", "rev-vdW-DF2": [0.15, 1.15, 1.3, 3.4, 4.9], "r²SCAN+rVV10": [0.21, 1.24, 0.4, 2.6, 4.2], "optB88-vdW": [0.14, 1.19, 0.9, 3.0, 4.6], "RPBE": [0.1, 1.15, 1.3, 3.4, 4.9], "bonds_at_the_saddle": "C–H 1.39 Å", "log10_prefactor": 13.5}, {"step": "C2* → 2 C*", "times": "3/4", "rev-vdW-DF2": [0.13, 1.78, -5.2, -2.0, 0.3], "r²SCAN+rVV10": [0.1, 1.82, -5.6, -2.3, 0.1], "optB88-vdW": [0.21, 1.78, -5.1, -1.9, 0.4], "RPBE": [0.35, 1.74, -4.7, -1.5, 0.7], "bonds_at_the_saddle": "C–C 2.06 Å", "log10_prefactor": 13.7}, {"step": "C* + H* → CH*", "times": "3/2", "rev-vdW-DF2": [0.01, 1.12, 1.5, 3.6, 5.0], "r²SCAN+rVV10": [0.03, 1.21, 0.5, 2.7, 4.3], "optB88-vdW": [-0.04, 1.13, 1.4, 3.5, 4.9], "RPBE": [-0.16, 1.9, 3.9, 5.3], "bonds_at_the_saddle": "C–H 1.53 Å", "log10_prefactor": 13.4}, {"step": "CHC* + CH* → CHCCH*", "times": "7/2", "rev-vdW-DF2": [0.78, 1.3, -0.9, 1.5, 3.2], "r²SCAN+rVV10": [0.92, 1.43, -2.2, 0.4, 2.3], "optB88-vdW": [0.83, 1.33, -1.2, 1.2, 3.0], "RPBE": [0.83, 1.33, -1.2, 1.2, 3.0], "bonds_at_the_saddle": "C–C 1.96 Å", "log10_prefactor": 12.9}, {"step": "CHCCH* + H* → CH2CCH*", "times": "11/2", "rev-vdW-DF2": [0.33, 1.02, 2.4, 4.3, 5.6], "r²SCAN+rVV10": [0.42, 1.7, 3.7, 5.2], "optB88-vdW": [0.25, 1.06, 2.0, 4.0, 5.4], "RPBE": [0.17, 1.02, 2.4, 4.3, 5.6], "bonds_at_the_saddle": "C–H 1.44 Å", "log10_prefactor": 13.3}, {"step": "CH2CCH* + H* → CH3CCH*", "times": "11/2", "rev-vdW-DF2": [-0.11, 0.55, 7.2, 8.3, 9.0], "r²SCAN+rVV10": [-0.1, 0.6, 6.7, 7.8, 8.6], "optB88-vdW": [-0.16, 0.58, 6.9, 8.0, 8.8], "RPBE": [-0.22, 0.56, 7.1, 8.2, 9.0], "bonds_at_the_saddle": "C–H 1.64 Å", "log10_prefactor": 13.1}, {"step": "CH3CCH* → CH3CCH(g)", "times": "11/2", "rev-vdW-DF2": [4.03, 4.03, -24.8, -17.5, -12.3], "r²SCAN+rVV10": [4.36, 4.36, -28.4, -20.4, -14.8], "optB88-vdW": [3.89, 3.89, -23.4, -16.2, -11.3], "RPBE": [3.09, 3.09, -14.9, -9.3, -5.3], "log10_prefactor": 17.9}, {"step": "Mo* → Mo(s)", "reaction_energy_eV": {"rev-vdW-DF2": -1.12, "r²SCAN+rVV10": -1.18, "optB88-vdW": -1.03, "RPBE": -0.99}}]}, {"dose": "(CH3)3CNH2", "sum": "1/4 (CH3)3CNH2(g) → 1/4 CH3CN(g) + 1/4 C2* + 2 H*", "steps": [{"step": "(CH3)3CNH2(g) → (CH3)3CNH2*", "times": "1/4", "rev-vdW-DF2": [-1.34, 0.0, 5.0, 4.9, 4.9], "r²SCAN+rVV10": [-1.49, 0.0, 5.0, 4.9, 4.9], "optB88-vdW": [-1.4, 0.0, 5.0, 4.9, 4.9], "RPBE": [-0.36, 0.0, 4.2, 3.8, 3.5]}, {"step": "(CH3)3CNH2* → (CH3)3CNH* + H*", "times": "1/4", "rev-vdW-DF2": [-0.88, 0.67, 7.3, 8.3, 8.9], "r²SCAN+rVV10": [-0.97, 0.68, 7.2, 8.2, 8.9], "optB88-vdW": [-0.83, 0.75, 6.5, 7.6, 8.4], "RPBE": [-0.57, 0.92, 4.7, 6.1, 7.1], "bonds_at_the_saddle": "N–H 1.34 Å", "log10_prefactor": 14.2}, {"step": "(CH3)3CNH* → (CH3)3CN* + H*", "times": "1/4", "rev-vdW-DF2": [-1.12, 0.32, 11.5, 11.9, 12.1], "r²SCAN+rVV10": [-1.22, 0.32, 11.5, 11.9, 12.1], "optB88-vdW": [-1.13, 0.36, 11.1, 11.5, 11.8], "RPBE": [-1.04, 0.35, 11.2, 11.6, 11.9], "bonds_at_the_saddle": "N–H 1.27 Å", "log10_prefactor": 14.6}, {"step": "(CH3)3CN* → CH3C(CH2)(CH3)N* + H*", "times": "1/4", "rev-vdW-DF2": [-0.26, 0.86, 5.0, 6.4, 7.3], "r²SCAN+rVV10": [-0.32, 0.9, 4.6, 6.0, 7.0], "optB88-vdW": [-0.15, 0.95, 4.1, 5.6, 6.7], "RPBE": [-0.01, 1.01, 3.5, 5.1, 6.2], "bonds_at_the_saddle": "C–H 1.56 Å", "log10_prefactor": 14.0}, {"step": "CH3C(CH2)(CH3)N* → CH3C(CH3)N* + CH2*", "times": "1/4", "rev-vdW-DF2": [-0.21, 0.54, 8.3, 9.2, 9.9], "r²SCAN+rVV10": [-0.28, 0.55, 8.2, 9.1, 9.8], "optB88-vdW": [-0.18, 0.57, 8.0, 9.0, 9.7], "RPBE": [-0.23, 0.59, 7.7, 8.7, 9.5], "bonds_at_the_saddle": "C–C 2.11 Å", "log10_prefactor": 14.0}, {"step": "CH3C(CH3)N* → CH3C(CH2)N* + H*", "times": "1/4", "rev-vdW-DF2": [-0.66, 0.54, 8.2, 8.9, 9.5], "r²SCAN+rVV10": [-0.76, 0.51, 8.5, 9.2, 9.7], "optB88-vdW": [-0.56, 0.62, 7.3, 8.2, 8.9], "RPBE": [-0.49, 0.67, 6.8, 7.8, 8.5], "bonds_at_the_saddle": "C–H 1.44 Å", "log10_prefactor": 13.7}, {"step": "CH3C(CH2)N* → CH3C(CH)N* + H*", "times": "1/4", "rev-vdW-DF2": [-0.41, 0.45, 9.5, 10.1, 10.6], "r²SCAN+rVV10": [-0.47, 0.46, 9.3, 10.0, 10.5], "optB88-vdW": [-0.41, 0.48, 9.1, 9.8, 10.4], "RPBE": [-0.39, 0.47, 9.3, 10.0, 10.5], "bonds_at_the_saddle": "C–H 1.56 Å", "log10_prefactor": 14.1}, {"step": "CH3C(CH)N* → CH3CN* + CH*", "times": "1/4", "rev-vdW-DF2": [-0.65, 0.61, 7.2, 8.3, 9.0], "r²SCAN+rVV10": [-0.81, 0.57, 7.7, 8.7, 9.4], "optB88-vdW": [-0.59, 0.69, 6.4, 7.6, 8.5], "RPBE": [-0.64, 0.69, 6.4, 7.5, 8.4], "bonds_at_the_saddle": "C–C 1.95 Å", "log10_prefactor": 13.7}, {"step": "CH3CN* → CH3CN(g)", "times": "1/4", "rev-vdW-DF2": [3.22, 3.22, -16.6, -10.7, -6.6], "r²SCAN+rVV10": [3.49, 3.49, -19.5, -13.1, -8.6], "optB88-vdW": [3.1, 3.1, -15.4, -9.7, -5.7], "RPBE": [2.25, 2.25, -6.2, -2.1, 0.7], "log10_prefactor": 17.6}, {"step": "CH2* → CH* + H*", "times": "1/4", "rev-vdW-DF2": [-0.77, 0.17, 11.3, 11.5, 11.6], "r²SCAN+rVV10": [-0.85, 0.16, 11.4, 11.5, 11.7], "optB88-vdW": [-0.77, 0.2, 11.0, 11.2, 11.4], "RPBE": [-0.75, 0.18, 11.2, 11.4, 11.5], "bonds_at_the_saddle": "C–H 1.51 Å", "log10_prefactor": 13.0}, {"step": "CH* → C* + H*", "times": "1/2", "rev-vdW-DF2": [-0.01, 1.11, 2.3, 4.2, 5.5], "r²SCAN+rVV10": [-0.03, 1.18, 1.5, 3.5, 4.9], "optB88-vdW": [0.04, 1.17, 1.6, 3.6, 5.0], "RPBE": [0.16, 1.24, 0.9, 3.0, 4.5], "bonds_at_the_saddle": "C–H 1.53 Å", "log10_prefactor": 13.9}, {"step": "2 C* → C2*", "times": "1/4", "rev-vdW-DF2": [-0.13, 1.65, -4.3, -1.3, 0.9], "r²SCAN+rVV10": [-0.1, 1.72, -5.0, -1.9, 0.4], "optB88-vdW": [-0.21, 1.57, -3.5, -0.6, 1.4], "RPBE": [-0.35, 1.39, -1.5, 1.1, 2.8], "bonds_at_the_saddle": "C–C 2.06 Å", "log10_prefactor": 13.2}]}]}, "competing_reactions": {"fastest_steps_of_each_reactant_and_ligand": {"Mo(PhEt)2*": [{"step": "Mo(PhEt)2* → Mo(cyclo[C(CHCH3)CHCHCHCHCH])(PhEt)* + H*", "values": "as above"}, {"step": "Mo(PhEt)2* → Mo(PhEt)* + PhEt*", "note": "Its top isn't a converged saddle, but is held where a learned potential's was.", "rev-vdW-DF2": [-3.34, 1.6, 3.4, 4.7], "r²SCAN+rVV10": [-3.56, 1.04, 2.1, 3.8, 5.1], "optB88-vdW": [-3.21, 1.09, 1.4, 3.3, 4.6], "RPBE": [-2.56, 1.12, 1.1, 3.1, 4.4], "log10_prefactor": 12.9}, {"step": "Mo(PhEt)2* → Mo(PhEt)2(g)", "rev-vdW-DF2": [2.2, 2.2, -5.5, -1.3, 1.5], "r²SCAN+rVV10": [2.51, 2.51, -8.9, -4.1, -0.8], "optB88-vdW": [2.11, 2.11, -4.5, -0.5, 2.2], "RPBE": [-0.21, 0.0, 13.0, 13.1, 13.1], "log10_prefactor": 18.0}], "(CH3)3CNH2*": [{"step": "(CH3)3CNH2* → (CH3)3CNH* + H*", "values": "as above"}, {"step": "(CH3)3CNH2* → CH3C(CH2)(CH3)NH2* + H*", "rev-vdW-DF2": [-0.56, 0.64, 6.9, 7.8, 8.5], "r²SCAN+rVV10": [-0.65, 0.66, 6.7, 7.7, 8.3], "optB88-vdW": [-0.47, 0.72, 6.0, 7.1, 7.9], "RPBE": [-0.25, 0.87, 4.5, 5.8, 6.8], "bonds_at_the_saddle": "C–H 1.54 Å", "log10_prefactor": 13.4}, {"step": "(CH3)3CNH2* → (CH3)3CNH2(g)", "rev-vdW-DF2": [1.34, 1.34, 3.3, 5.6, 7.2], "r²SCAN+rVV10": [1.49, 1.49, 1.7, 4.3, 6.1], "optB88-vdW": [1.4, 1.4, 2.7, 5.1, 6.8], "RPBE": [0.36, 0.36, 13.0, 13.1, 13.1], "log10_prefactor": 17.4}], "PhEt*": [{"step": "PhEt* → cyclo[C(CHCH3)CHCHCHCHCH]* + H*", "rev-vdW-DF2": [-0.7, 0.19, 11.7, 11.8, 12.0], "r²SCAN+rVV10": [-0.85, 0.17, 11.9, 12.0, 12.1], "optB88-vdW": [-0.59, 0.24, 11.2, 11.4, 11.6], "RPBE": [-0.3, 0.37, 9.7, 10.3, 10.6], "bonds_at_the_saddle": "C–H 1.47 Å", "log10_prefactor": 13.5}, {"step": "PhEt* → PhEt(g)", "rev-vdW-DF2": [2.65, 2.65, -10.4, -5.4, -2.0], "r²SCAN+rVV10": [2.95, 2.95, -13.6, -8.0, -4.2], "optB88-vdW": [2.48, 2.48, -8.6, -3.9, -0.7], "RPBE": [0.8, 0.8, 9.3, 10.8, 11.9], "log10_prefactor": 17.9}]}, "the_precursor_alone": {"about": "One dose and purge of the precursor on the clean face at 400 °C, in rev-vdW-DF2's simulation.", "gases_given_off_less_taken_up_per_nm2": {"H2(g)": 9.1, "Mo(PhEt)2(g)": -0.94, "cyclo[C(CCH)CHCHCHCHCH](g)": 0.095}, "left_on_each_nm2": {"C2*": 6.7, "C*": 0.86}, "one_of_its_routes": "Mo(PhEt)2(g) → Mo(s) + 10 H2(g) + 8 C2*", "steps": [{"step": "Mo(PhEt)2(g) → Mo(PhEt)2*", "values": "as above"}, {"step": "Mo(PhEt)2* → Mo(cyclo[C(CHCH3)CHCHCHCHCH])(PhEt)* + H*", "values": "as above"}, {"step": "Mo(cyclo[C(CHCH3)CHCHCHCHCH])(PhEt)* → Mo(PhEt)* + cyclo[C(CHCH3)CHCHCHCHCH]*", "values": "as above"}, {"step": "Mo(PhEt)* → Mo(cyclo[C(CHCH3)CHCHCHCHCH])* + H*", "values": "as above"}, {"step": "Mo(cyclo[C(CHCH3)CHCHCHCHCH])* → Mo* + cyclo[C(CHCH3)CHCHCHCHCH]*", "values": "as above"}, {"step": "cyclo[C(CHCH3)CHCHCHCHCH]* → cyclo[C(CHCH2)CHCHCHCHCH]* + H*", "times": "2", "values": "as above"}, {"step": "cyclo[C(CHCH2)CHCHCHCHCH]* → cyclo[C(CHCH)CHCHCHCHCH]* + H*", "times": "2", "values": "as above"}, {"step": "cyclo[C(CHCH)CHCHCHCHCH]* → cyclo[C(CCH)CHCHCHCHCH]* + H*", "times": "2", "values": "as above"}, {"step": "cyclo[C(CCH)CHCHCHCHCH]* → cyclo[C(CCH)CCHCHCHCH]* + H*", "times": "2", "values": "as above"}, {"step": "cyclo[C(CCH)CCHCHCHCH]* → cyclo[C(C)CCHCHCHCH]* + CH*", "times": "2", "values": "as above"}, {"step": "cyclo[C(C)CCHCHCHCH]* → CCHCHCHCHCC*", "times": "2", "values": "as above"}, {"step": "CCHCHCHCHCC* → CCHCHCCHCC* + H*", "times": "2", "values": "as above"}, {"step": "CCHCHCCHCC* → CHCCHCC* + CHC*", "times": "2", "values": "as above"}, {"step": "CHCCHCC* → CHCCH* + C2*", "times": "2", "values": "as above"}, {"step": "CHCCH* → CHC* + CH*", "times": "2", "rev-vdW-DF2": [-0.78, 0.51, 7.9, 8.9, 9.5], "r²SCAN+rVV10": [-0.92, 0.51, 8.0, 8.9, 9.6], "optB88-vdW": [-0.83, 0.51, 8.0, 9.0, 9.6], "RPBE": [-0.83, 0.5, 8.1, 9.0, 9.6], "bonds_at_the_saddle": "C–C 1.96 Å", "log10_prefactor": 13.4}, {"step": "CHC* → C2* + H*", "times": "4", "rev-vdW-DF2": [-0.15, 1.0, 3.8, 5.5, 6.6], "r²SCAN+rVV10": [-0.21, 1.02, 3.6, 5.3, 6.5], "optB88-vdW": [-0.14, 1.05, 3.3, 5.1, 6.3], "RPBE": [-0.1, 1.05, 3.3, 5.0, 6.3], "bonds_at_the_saddle": "C–H 1.39 Å", "log10_prefactor": 14.3}, {"step": "CH* → C* + H*", "times": "4", "values": "as above"}, {"step": "2 C* → C2*", "times": "2", "values": "as above"}, {"step": "2 H* → H2*, with no saddle by assumption", "times": "10", "note": "Many starts of H2* fell apart as they relaxed on the learned potential PET-MAD, so the simulation lets it split and rejoin with no saddle, beside any path that has one. DFT didn't test that.", "reaction_energy_eV": {"rev-vdW-DF2": 1.01, "r²SCAN+rVV10": 1.13, "optB88-vdW": 0.99, "RPBE": 0.95}}, {"step": "H2* → H2(g)", "times": "10", "rev-vdW-DF2": [0.4, 0.4, 10.5, 11.1, 11.6], "r²SCAN+rVV10": [0.49, 0.49, 9.5, 10.3, 10.9], "optB88-vdW": [0.35, 0.35, 11.0, 11.6, 11.9], "RPBE": [0.21, 0.21, 12.6, 12.8, 13.0], "log10_prefactor": 14.7}, {"step": "Mo* → Mo(s)", "values": "as above"}]}, "by_thermodynamics": {"about": "Each reactant's most favourable overall reaction by itself or with the film, whatever its rate, among the calculated solids and this network's gases, by rev-vdW-DF2's free energy at 300 °C.", "Mo(PhEt)2": {"reaction": "31 Mo(s) + Mo(PhEt)2(g) → 16 Mo2C(s) + 10 H2(g)", "electronic energy, and free energy at 200, 300 and 400 °C with each gas at 1 bar, in eV": {"rev-vdW-DF2": [-8.81, -16.41, -17.45, -18.54], "r²SCAN+rVV10": [-7.02, -14.62, -15.66, -16.75], "optB88-vdW": [-8.04, -15.63, -16.67, -17.76], "RPBE": [-4.61, -12.21, -13.25, -14.34]}, "agreement": "The functionals agree on the sign at 300 °C, where they differ by up to 4.20 eV, or 27% of its mean size."}, "(CH3)3CNH2": {"reaction": "10 Mo(s) + (CH3)3CNH2(g) → 4 Mo2C(s) + Mo2N(s) + 11/2 H2(g)", "electronic energy, and free energy at 200, 300 and 400 °C with each gas at 1 bar, in eV": {"rev-vdW-DF2": [-1.01, -4.74, -5.25, -5.78], "r²SCAN+rVV10": [-0.18, -3.91, -4.42, -4.95], "optB88-vdW": [-0.9, -4.63, -5.13, -5.66], "RPBE": [0.59, -3.14, -3.65, -4.18]}, "agreement": "The functionals agree on the sign at 300 °C, where they differ by up to 1.60 eV, or 35% of its mean size."}}, "decomposition_in_the_gas": {"method": "Single points in Gaussian bases in our DFT code, on PBE0-D3(BJ) structures, for the single steps that a search with the learned potential OrbMol-v2 found likeliest. Saddles have transition-state theory's rates, and bonds that break without one a ceiling, from rejoining at every collision. The rates are for 10 Pa of the vapour in 100 Pa of N2, and are forward ones alone, so less is lost where the products rejoin. Surfaces, chains and routes of several steps aren't counted, and can be far faster. Against 5 measured rates of silanes' and aluminium alkyls' eliminations at high pressure, the rates were off by a mean factor of 18.1 in ωB97M-V, 19.8 in PBE0-D3(BJ) and 86.0 in r²SCAN-D4. As free-energy barriers, in ωB97M-V, 8 differences between them of over 0.2 eV (0.68 on average) were 29% off, and 100% had the right sign. So ωB97M-V missed our pass mark (tenfold, with differences under 50% off and 85% right in sign). No transition metal's rate was checked, nor the slowing at low pressure. These rates aren't in the simulation.", "Mo(PhEt)2": {"fastest_at_400_°C": "Mo(PhEt)2 → Mo(cyclo[C(CH2)CHCHCHCHCH])(PhEt) + CH3", "log10 of a ceiling on the calculated channels' forward rate per second at 200, 300 and 400 °C": {"ωB97M-V": [-14.9, -8.8, -4.5], "PBE0-D3(BJ)": [-14.3, -8.4, -4.2], "r²SCAN-D4": [-11.4, -6.0, -2.1], "ωB97M(2)": [-17.5, -11.0, -6.4]}}, "(CH3)3CNH2": {"fastest_at_400_°C": "(CH3)3CNH2 → CH3C(CH3)NH2 + CH3", "log10 of a ceiling on the calculated channels' forward rate per second at 200, 300 and 400 °C": {"ωB97M-V": [-17.9, -11.6, -7.0], "PBE0-D3(BJ)": [-16.1, -9.9, -5.6], "r²SCAN-D4": [-13.8, -7.9, -3.9], "ωB97M(2)": [-18.6, -12.3, -7.6], "CCSD(T)": [-18.3, -11.8, -7.1]}}}}, "simulated_growth": {"about": "Simulated every 25 °C. Growth is the metal's atoms a nm² in the last cycle, and counts from 0.15. It's unlimited, as in chemical vapour deposition, if it's over 30 or if a dose of the precursor by itself still deposits over a quarter as much after 200 to 1,900 s of it, on the shared steps, which lack any traps or routes that this cycle's add. That deposit may then still be changing, by tenfold or more. What one reactant deposits otherwise is named at about that share, and etching is a net loss of the metal. Such rates assume an endless supply of gas. Self-limited growth needn't be saturated, since the cycle may clear the residues that stop a reactant by itself. A window is where growth is self-limited, the metal's share of the deposit is within 9 at.% of the film's, the precursor doesn't go on depositing with its residues, and no foreign solid is named. One is named only if it's favoured at the end of every dose (in unlimited growth, of the precursor's), among the elements and the incomplete set of compounds, nearly all binary, that were calculated. The face also has to hold over one atom a nm² of each of its foreign elements, even if only in whole ligands, so a solid may be favoured within a window too. Of several, the one that gains most for each of its atoms is named, though another may be more stable. All four functionals put every checked deposition from a halide, a carbonyl or RuO4 too far uphill, by about half of its enthalpy's mean size, so a lack of growth, or etching, may be false even where they agree.", "doubt": "The precursor's carbon has no sink in the model's main runs, so any that stays shuts the face, and limits the growth by assumption. A lack of deposition by the precursor alone, or a window's upper end, is therefore no sign that it's stable. In the other limit, if its carbon can also become graphite with no barrier, which may be too easy, the precursor alone first goes on depositing at 200 °C in rev-vdW-DF2. Only bare C atoms and chains become graphite, so any other fragments can jam the face, and delay that by over 100 K.", "rev-vdW-DF2": {"outcomes": {"50 to 125 °C": "no growth of Mo, with solid MoC favoured", "150 to 625 °C": "no growth of Mo, with solid C favoured", "650 °C": "no growth of Mo, with solid C favoured; the precursor by itself deposits more if its residues can form MoC"}, "°C": [100, 150, 200, 250, 300, 350, 400], "Mo in a cycle": [0, 0, 0, 0, 0, 0, 0], "Mo from the precursor alone, with no sink for its carbon": [0, 0, 0, 0, 0, 0, 0], "Mo from the precursor alone, if its residues can form solids, and its carbon graphite, with no barrier": [0, 0, 0.9, 5.1, 77, 740, 2900], "C left in broken ligands by its first dose": [19, 19, 19, 18, 14, 14, 14], "at_400_°C_where_the_cycles_give_no_growth": {"left_on_each_nm2": {"C2*": 6.7, "C*": 0.86}}}, "r²SCAN+rVV10": {"outcomes": {"50 to 150 °C": "no growth of Mo, with solid MoC favoured", "175 to 650 °C": "no growth of Mo, with solid C favoured"}, "°C": [100, 150, 200, 250, 300, 350, 400], "Mo in a cycle": [0, 0, 0, 0, 0, 0, 0], "Mo from the precursor alone, with no sink for its carbon": [0, 0, 0, 0, 0, 0, 0], "Mo from the precursor alone, if its residues can form solids, and its carbon graphite, with no barrier": [0, 0, 0.012, 1.3, 8.1, 100, 700], "C left in broken ligands by its first dose": [20, 20, 20, 20, 18, 14, 14], "at_400_°C_where_the_cycles_give_no_growth": {"left_on_each_nm2": {"C2*": 6.9, "C*": 0.4}}}, "optB88-vdW": {"outcomes": {"50 to 100 °C": "no growth of Mo, with solid MoC favoured", "125 to 600 °C": "no growth of Mo, with solid C favoured", "625 to 650 °C": "no growth of Mo, with solid C favoured; the precursor by itself deposits more if its residues can form MoC"}, "°C": [100, 150, 200, 250, 300, 350, 400], "Mo in a cycle": [0, 0, 0, 0, 0, 0, 0], "Mo from the precursor alone, with no sink for its carbon": [0, 0, 0, 0, 0, 0, 0], "Mo from the precursor alone, if its residues can form solids, and its carbon graphite, with no barrier": [0, 0, 1.1, 6.1, 95, 870, 2900], "C left in broken ligands by its first dose": [19, 19, 19, 16, 14, 14, 14], "at_400_°C_where_the_cycles_give_no_growth": {"left_on_each_nm2": {"C2*": 6.2, "C*": 1.5, "N*": 0.063}, "most_limiting_step": "The face is still slowly filling with C, of which the doses remove less than they bring."}}, "RPBE": {"outcomes": {"50 to 125 °C": "no growth of Mo", "150 to 650 °C": "no growth of Mo, with solid Mo2C favoured"}, "°C": [100, 150, 200, 250, 300, 350, 400], "Mo in a cycle": [0, 0, 0, 0, 0, 0, 0], "Mo from the precursor alone, with no sink for its carbon": [0, 0, 0, 0, 0, 0, 0], "Mo from the precursor alone, if its residues can form solids, and its carbon graphite, with no barrier": [0, 0, 0, 0, 0, 0, 0], "C left in broken ligands by its first dose": [0, 0, 0, 0, 0, 0, 0], "at_400_°C_where_the_cycles_give_no_growth": {"left_on_each_nm2": {"C2*": 3.5, "N*": 2.0, "C*": 0.25}, "most_limiting_step": "Mo(PhEt)2* → Mo(cyclo[C(CHCH3)CHCHCHCHCH])(PhEt)* + H*, in the dose and purge of Mo(PhEt)2. Its barrier on the bare face is 0.46 eV. Made ten times faster both ways, it raises the growth a few cycles later from 9.2e-05 to 0.00088, the most of 2 tried that pile up no residue. Over the last 20 of 200 more cycles the mean growth is 0.00088 with that haste, and 9.2e-05 without."}}, "rev-vdW-DF2, if every adsorbate crowds every other": {"50 to 125 °C": "no growth of Mo, with solid MoC favoured", "150 to 400 °C": "no growth of Mo, with solid C favoured", "425 to 575 °C": "no growth of Mo, with solid MoC favoured", "600 to 650 °C": "no growth of Mo, with solid C favoured; the precursor by itself deposits more if its residues can form MoC"}}, "one_simulated_cycle": {"about": "Cycle 100 of rev-vdW-DF2's simulation at 400 °C, on each nm². Only the largest amounts are given.", "doses": [{"dose": "Mo(PhEt)2", "gases_given_off_less_taken_up": {}, "left_after_its_purge": {"C2*": 6.7, "C*": 0.86}}, {"dose": "(CH3)3CNH2", "gases_given_off_less_taken_up": {}, "left_after_its_purge": {"C2*": 6.7, "C*": 0.86}}]}, "simulated_window_up_to_400_°C": {"rev-vdW-DF2": "none", "r²SCAN+rVV10": "none", "optB88-vdW": "none", "RPBE": "none", "agreement": "No functional has one.", "rev-vdW-DF2, if every adsorbate crowds every other": "none"}}